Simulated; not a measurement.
{"formula": "Ti2FePdSb2", "space_group": "I-42d", "property": "a calculation that gave no result", "of": {"calculation": "a core-hole calculation", "settings": {"element": "Ti"}}, "method": {"name": "a core-hole calculation in r²SCAN, for the crystal as relaxed in r²SCAN", "program": "VASP 6.6.1"}, "notes": ["The remaining notes are on the crystal's structure and ground state.", "r²SCAN's large moments can open a gap in a chalcogenide or pnictide of Fe, Co or Ni that is really a metal, as FeSe is, though a real gap may also be over twice as wide.", "r²SCAN can choose the wrong magnetic order, or give one to a crystal that really has none."], "structure": {"cell": {"a": 6.061, "c": 11.979}, "sites": [["Ti", "8d", 0.2342, 0.25, 0.125], ["Fe", "4a", 0, 0, 0], ["Pd", "4b", 0, 0, 0.5], ["Sb", "8d", 0.7635, 0.25, 0.125]], "relaxed_in": "r²SCAN", "starting_structure": "a calculated one from the Open Quantum Materials Database"}, "ground_state": {"method": "r²SCAN", "program": "our DFT code", "energy_above_hull_meV_per_atom": 0, "magnetic_order": "ferrimagnetic"}, "notes_on_the_results": {"notes": ["The electrons did not reach self-consistency."]}, "run_times": {"this_calculation": ["VASP, r²SCAN ground state with its core levels, with its SCF unconverged (12 atoms, 6×6×6 k-mesh, spin-polarised): 2.0 h on 16 vCPUs (Intel Xeon)."]}}